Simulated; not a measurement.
{"formula": "LiTa3O8", "space_group": "P2_1/c", "property": "surface energy and band edges", "of": {"face": "(0 0 1)", "termination": "O, with O at 1.28 Å beneath it as cut"}, "method": {"name": "r²SCAN on a slab, with HSE06 for the band edges that are marked so", "program": "dft", "known_error": "In our tests on ten faces, ionisation energies were on average 0.4 eV off in HSE06 and 0.8 in r²SCAN, and up to 1.1 and 1.7 too low (MgO), and seven faces' affinities 0.3 and 0.4 eV off on average, and up to 0.9 and 1.2; the surface energy is untested."}, "notes": ["The band edges are the crystal's own, and leave out the face's states in the gap.", "The cut isn't flat, but goes round some atoms.", "The cut breaks 10.6 Li–O (2.09 to 2.13 Å) and 5.3 Ta–O (2.08 Å) bonds per nm², for the two new faces together.", "The slab is bare and stoichiometric. A learned potential (PET-OMat) chose its cut and starting positions, from which r²SCAN relaxed it, with its middle held. A reconstruction may have been missed.", "The values leave out spin–orbit coupling.", "The remaining notes are on the crystal's structure and ground state.", "In a wide-gap oxide of Ti, V, Nb, Ta, Mo or W, the gap in r²SCAN is typically 0 to 15% below the measured edge of absorption, by our tests."], "values": {"surface_energy_J_per_m2": 0.95, "ionisation_energy_eV": 9.42, "electron_affinity_eV": 5.24, "ionisation_energy_hse06_eV": 10.25, "electron_affinity_hse06_eV": 5.01, "gap_at_face_eV": 3.68, "filled_surface_states_above_valence_top_eV": 0.49, "tensile_surface_stress_averaged_over_directions_N_per_m": 0.4, "outer_atoms_move_out_from_slab_middle_A": {"O": 0.02}}, "structure": {"cell": {"a": 7.463, "b": 5.045, "c": 15.269, "beta": 107.26}, "sites": [["Li", "4e", 0.237, 0.2438, 0.0786], ["Ta", "4e", 0.0105, 0.7405, 0.1627], ["Ta", "4e", 0.2517, 0.7431, 0.4225], ["Ta", "4e", 0.498, 0.7387, 0.1666], ["O", "4e", 0.0005, 0.0634, 0.0983], ["O", "4e", 0.0854, 0.5882, 0.7844], ["O", "4e", 0.1477, 0.0652, 0.4513], ["O", "4e", 0.2345, 0.6003, 0.1545], ["O", "4e", 0.2769, 0.085, 0.8455], ["O", "4e", 0.3544, 0.6059, 0.5392], ["O", "4e", 0.4182, 0.0669, 0.2182], ["O", "4e", 0.4605, 0.5785, 0.8985]], "relaxed_in": "r²SCAN", "starting_structure": "a calculated one from the Materials Cloud three-dimensional crystals database, as copied in the data set Massive Atomic Diversity", "slab": {"atoms": 96, "thickness_A": 29.2, "surface_cell": {"a": 5.04, "b": 7.46, "gamma": 90.0}}}, "ground_state": {"method": "r²SCAN", "program": "dft", "energy_above_hull_meV_per_atom": 0, "magnetic_order": "none"}, "run_times": {"this_property": ["The learned potential PET-OMat, first guess at the structure, which DFT may not use (48 atoms): 11 s on 4 vCPUs (Intel Xeon).", "The learned potential PET-OMat, screening and relaxations of candidate slabs, 4 runs: from 3.4 min (at most 128 atoms, 1 face) to 27 min (at most 200 atoms, 10 faces) on 16 vCPUs, summing to 42 min.", "r²SCAN relaxation in a fixed cell, 8 runs (cell with vacuum): from 29 s (48 atoms, 12 k-points, 9 steps) to 3.5 min (144 atoms, 8 k-points, 9 steps) on 16 vCPUs (AMD EPYC), summing to 14 min.", "r²SCAN single point, 15 runs: from 11 s (48 atoms, 6 k-points, cell with vacuum) to 1.7 min (144 atoms, 8 k-points, cell with vacuum) on 16 vCPUs (AMD EPYC), summing to 9.9 min.", "r²SCAN single point with band energies, 4 runs (cell with vacuum): from 87 s (96 atoms, 12 k-points, bands at 29 k-points) to 3.4 min (144 atoms, 8 k-points, bands at 22 k-points) on 16 vCPUs (AMD EPYC), summing to 10 min.", "r²SCAN single point with band energies, 2 runs (48 atoms, 12 k-points, bands at 1 k-point): 25 s each on 4 vCPUs (AMD EPYC).", "HSE06 single point with band energies (48 atoms, 12 k-points, bands at 3 k-points): 75 s on 16 vCPUs (AMD EPYC).", "HSE06 single point (48 atoms, 6 k-points, cell with vacuum): 6.5 min on 16 vCPUs (AMD EPYC).", "HSE06 single point, 3 runs (96 atoms, 3 k-points, cell with vacuum): 17 to 20 min each on 32 vCPUs (AMD EPYC), summing to 55 min.", "Together these used 52 vCPU-hours.", "These runs were for 4 cuts of its faces together."]}}